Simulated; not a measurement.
{"series": "Selective deposition: SiPh(OMe)₃ [trimethoxy(phenyl)silane] on each surface", "what_changes": "the surface", "about": "These values are gathered from the members' own records, and the series may have further members that aren't given here. A pair of members is compared in the methods that have both. The methods disagree on it if two put it in opposite orders, each by more than any stated margin, and it's otherwise too close to tell if one is within that margin. Signs are counted likewise. A percentage is null where the mean size is within the margin. Agreement between methods doesn't show that they're right.", "quantities": [{"quantity": "the whole molecule's adsorption energy, in eV", "methods_and_checks": ["Plane-wave PAW DFT on slabs in the DFT code. Learned potentials proposed the structures, r²SCAN+rVV10 converged them, and any other method is a single point on those. Energies have no zero-point terms. The fastest of the searched reactions is taken for each member, by transition-state theory at 250 °C and 10 Pa, so its sort can change along the series. No rate can exceed the gas's collisions with a site. A star marks what is bound to the surface, and an amorphous face is one small patch, whose sites may not be typical. A product can fall back until its by-product leaves, or until a further step uses it up, which is assumed to take a second. An H atom that splits off an arriving molecule on a metal is assumed not to return. This method's transition states missed our check against measurements: r²SCAN+rVV10 put 18 of 19, mostly of small molecules on silicon and metals, lower against the gas than experiments do, and was off by 0.38 eV on average (76% of their mean size, or 3.7 decades in a rate at 250 °C), and rev-vdW-DF2 by 0.30 eV (59%). A second check judged r²SCAN+rVV10's mean errors by pass marks that we fixed beforehand. Its measurements are mostly of small molecules, and its desorptions mostly of weakly bound ones, near 200 K. The 55 free-energy barriers to desorption from metals were 22% off, mostly too high, which passes, but is no better than guessing one value for all (rev-vdW-DF2 was 30% off, mostly too low, and misses). Without Au and Ag r²SCAN+rVV10's error is 32%, which would miss. The 31 on bare oxides and graphite were 18% off, which passes (rev-vdW-DF2 was 29% off, and misses). The 20 prefactors of desorption were 1.5 decades off, mostly too high, which only just passes, but is no better than guessing one value for all. The 16 free-energy barriers to a first reaction on metals were 26% off, mostly too low, which misses (rev-vdW-DF2 was 26% off, mostly too low, and misses). The 14 free-energy barriers to a layer's decomposition on metals were 51% off, mostly too high, which misses, and is no better than guessing one value for all (rev-vdW-DF2 was 50% off, and misses). The worst was four times too high, in a perfect layer that left its fragments no free site, and 3 more layers gave no value. The 10 chances that a precursor reacts at a collision were 4.2 decades off, too high in 8, which misses, and is no better than guessing one value for all (rev-vdW-DF2 was 4.0 decades off, too high in 8, and misses). About half of those references are our estimates from the dose that saturates a face, whereas the calculation is for its best site. The 12 chances that H₂ or CH₄ reacts at a collision with a metal were 1.6 decades off, too high in 12, which passes (rev-vdW-DF2 was 1.0 decades off, too high in 10, and passes). The 43 full layers' densities were 27% off, which misses. On metals the outcome was right for 42 of 43 molecules that react on heating, and 18 of 27 that leave whole, which misses. Another 5 of its slowest cases hadn't ended. No rate was checked for a precursor of Mo, Ru or Hf, on a native oxide, or for any precursor on a layer. These are calculated steps on ideal slabs, and no forecast of whether or where a film grows, even where the methods agree. A rule that we built on such steps called 22 of 50 published cases of selective deposition rightly (44%), where always saying “no selectivity” gets 25."], "members": [{"member": "amorphous Al₂O₃ with 7.2 OH per nm²", "note": "Its cell is the wider one.", "r²SCAN+rVV10": -1.67, "rev-vdW-DF2": -1.48, "optB88-vdW": -1.83, "HSE06-D3(BJ)": -1.7, "ωB97M-V": -1.79}, {"member": "amorphous SiO₂ with 4.1 OH per nm²", "r²SCAN+rVV10": -1.46, "rev-vdW-DF2": -1.38, "optB88-vdW": -1.76, "HSE06-D3(BJ)": -1.63, "ωB97M-V": -1.53}, {"member": "amorphous Si₃N₄ with 4.3 NH₂ and 4.3 NH per nm²", "r²SCAN+rVV10": -0.99, "rev-vdW-DF2": -0.9, "optB88-vdW": -1.19, "HSE06-D3(BJ)": -1.11, "ωB97M-V": -1.09}, {"member": "bare Cu(111)", "note": "Its cell is the wider one.", "r²SCAN+rVV10": -1.53, "rev-vdW-DF2": -0.85, "optB88-vdW": -0.89}, {"member": "bare Mo(110)", "note": "The bound molecule comes within 2.8 Å of its periodic image, so its energy includes that contact.", "r²SCAN+rVV10": -4.49, "rev-vdW-DF2": -3.99, "optB88-vdW": -3.8}, {"member": "bare TiN(100)", "note": "The bound molecule comes within 2.6 Å of its periodic image, so its energy includes that contact.", "r²SCAN+rVV10": -2.49, "rev-vdW-DF2": -2.04, "optB88-vdW": -2.27}, {"member": "bare W(110)", "note": "The bound molecule comes within 2.8 Å of its periodic image, so its energy includes that contact.", "r²SCAN+rVV10": -4.71, "rev-vdW-DF2": -4.04, "optB88-vdW": -3.76}, {"member": "methylated amorphous SiO₂ (a model of SiOCH), with 2.8 Si–CH₃ and 1.4 OH per nm²", "r²SCAN+rVV10": -1.13, "rev-vdW-DF2": -1.05, "optB88-vdW": -1.43, "HSE06-D3(BJ)": -1.29, "ωB97M-V": -1.22}]}, {"quantity": "the energy of the fastest reaction's top, from the reactants, in eV", "methods_and_checks": ["Plane-wave PAW DFT on slabs in the DFT code. Learned potentials proposed the structures, r²SCAN+rVV10 converged them, and any other method is a single point on those. Energies have no zero-point terms. The fastest of the searched reactions is taken for each member, by transition-state theory at 250 °C and 10 Pa, so its sort can change along the series. No rate can exceed the gas's collisions with a site. A star marks what is bound to the surface, and an amorphous face is one small patch, whose sites may not be typical. A product can fall back until its by-product leaves, or until a further step uses it up, which is assumed to take a second. An H atom that splits off an arriving molecule on a metal is assumed not to return. This method's transition states missed our check against measurements: r²SCAN+rVV10 put 18 of 19, mostly of small molecules on silicon and metals, lower against the gas than experiments do, and was off by 0.38 eV on average (76% of their mean size, or 3.7 decades in a rate at 250 °C), and rev-vdW-DF2 by 0.30 eV (59%). A second check judged r²SCAN+rVV10's mean errors by pass marks that we fixed beforehand. Its measurements are mostly of small molecules, and its desorptions mostly of weakly bound ones, near 200 K. The 55 free-energy barriers to desorption from metals were 22% off, mostly too high, which passes, but is no better than guessing one value for all (rev-vdW-DF2 was 30% off, mostly too low, and misses). Without Au and Ag r²SCAN+rVV10's error is 32%, which would miss. The 31 on bare oxides and graphite were 18% off, which passes (rev-vdW-DF2 was 29% off, and misses). The 20 prefactors of desorption were 1.5 decades off, mostly too high, which only just passes, but is no better than guessing one value for all. The 16 free-energy barriers to a first reaction on metals were 26% off, mostly too low, which misses (rev-vdW-DF2 was 26% off, mostly too low, and misses). The 14 free-energy barriers to a layer's decomposition on metals were 51% off, mostly too high, which misses, and is no better than guessing one value for all (rev-vdW-DF2 was 50% off, and misses). The worst was four times too high, in a perfect layer that left its fragments no free site, and 3 more layers gave no value. The 10 chances that a precursor reacts at a collision were 4.2 decades off, too high in 8, which misses, and is no better than guessing one value for all (rev-vdW-DF2 was 4.0 decades off, too high in 8, and misses). About half of those references are our estimates from the dose that saturates a face, whereas the calculation is for its best site. The 12 chances that H₂ or CH₄ reacts at a collision with a metal were 1.6 decades off, too high in 12, which passes (rev-vdW-DF2 was 1.0 decades off, too high in 10, and passes). The 43 full layers' densities were 27% off, which misses. On metals the outcome was right for 42 of 43 molecules that react on heating, and 18 of 27 that leave whole, which misses. Another 5 of its slowest cases hadn't ended. No rate was checked for a precursor of Mo, Ru or Hf, on a native oxide, or for any precursor on a layer. These are calculated steps on ideal slabs, and no forecast of whether or where a film grows, even where the methods agree. A rule that we built on such steps called 22 of 50 published cases of selective deposition rightly (44%), where always saying “no selectivity” gets 25."], "members": [{"member": "amorphous Al₂O₃ with 7.2 OH per nm²", "note": "O–H* + SiPh(OMe)₃ → O–SiPh(OMe)₂* + MeOH. Its saddle is DFT's version of a proposed path's top, and wasn't joined to the reactants and the product, so a higher one may lie on the way. Another reaction is quicker, but mostly turns back (SiPh(OMe)₃ → SiPh(OMe)₂* + OMe*, with one of the face's OH pulled off it and onto the Si, so that the unit has no bond to the face). Its cell is the wider one.", "r²SCAN+rVV10": -0.53, "rev-vdW-DF2": -0.34, "optB88-vdW": -0.61, "HSE06-D3(BJ)": -0.53, "ωB97M-V": -0.6}, {"member": "amorphous SiO₂ with 4.1 OH per nm²", "note": "O–H* + SiPh(OMe)₃ → O–SiPh(OMe)₂* + MeOH.", "r²SCAN+rVV10": -0.11, "rev-vdW-DF2": -0.04, "optB88-vdW": -0.4, "HSE06-D3(BJ)": -0.14, "ωB97M-V": -0.11}, {"member": "amorphous Si₃N₄ with 4.3 NH₂ and 4.3 NH per nm²", "note": "N–H* + SiPh(OMe)₃ → N–SiPh(OMe)₂* + MeOH.", "r²SCAN+rVV10": 0.33, "rev-vdW-DF2": 0.4, "optB88-vdW": 0.19, "HSE06-D3(BJ)": 0.22, "ωB97M-V": 0.36}, {"member": "bare Cu(111)", "note": "SiPh(OMe)₃ → C₉H₁₃O₃Si* + H*, by C–H scission. Another reaction is quicker, but mostly turns back (SiPh(OMe)₃ → SiPh(OMe)₂* + OMe*). Its cell is the wider one.", "r²SCAN+rVV10": 0.04, "rev-vdW-DF2": 0.56, "optB88-vdW": 0.44}, {"member": "bare Mo(110)", "note": "SiPh(OMe)₃ → SiPh(OMe)₂* + OMe*. The bound molecule comes within 2.8 Å of its periodic image, so its energy includes that contact.", "r²SCAN+rVV10": -3.98, "rev-vdW-DF2": -3.55, "optB88-vdW": -3.3}, {"member": "bare TiN(100)", "note": "SiPh(OMe)₃ → SiPh(OMe)₂* + OMe*. The bound molecule comes within 2.6 Å of its periodic image, so its energy includes that contact.", "r²SCAN+rVV10": -1.25, "rev-vdW-DF2": -0.89, "optB88-vdW": -1.17}, {"member": "bare W(110)", "note": "SiPh(OMe)₃ → C₉H₁₃O₃Si* + H*, by C–H scission. The bound molecule comes within 2.8 Å of its periodic image, so its energy includes that contact.", "r²SCAN+rVV10": -3.77, "rev-vdW-DF2": -3.17, "optB88-vdW": -2.85}, {"member": "methylated amorphous SiO₂ (a model of SiOCH), with 2.8 Si–CH₃ and 1.4 OH per nm²", "note": "O–H* + SiPh(OMe)₃ → O–SiPh(OMe)₂* + MeOH.", "r²SCAN+rVV10": 0.16, "rev-vdW-DF2": 0.24, "optB88-vdW": -0.05, "HSE06-D3(BJ)": 0.17, "ωB97M-V": 0.15}]}, {"quantity": "the fastest reaction's barrier from the bound molecule, in eV", "methods_and_checks": ["Plane-wave PAW DFT on slabs in the DFT code. Learned potentials proposed the structures, r²SCAN+rVV10 converged them, and any other method is a single point on those. Energies have no zero-point terms. The fastest of the searched reactions is taken for each member, by transition-state theory at 250 °C and 10 Pa, so its sort can change along the series. No rate can exceed the gas's collisions with a site. A star marks what is bound to the surface, and an amorphous face is one small patch, whose sites may not be typical. A product can fall back until its by-product leaves, or until a further step uses it up, which is assumed to take a second. An H atom that splits off an arriving molecule on a metal is assumed not to return. This method's transition states missed our check against measurements: r²SCAN+rVV10 put 18 of 19, mostly of small molecules on silicon and metals, lower against the gas than experiments do, and was off by 0.38 eV on average (76% of their mean size, or 3.7 decades in a rate at 250 °C), and rev-vdW-DF2 by 0.30 eV (59%). A second check judged r²SCAN+rVV10's mean errors by pass marks that we fixed beforehand. Its measurements are mostly of small molecules, and its desorptions mostly of weakly bound ones, near 200 K. The 55 free-energy barriers to desorption from metals were 22% off, mostly too high, which passes, but is no better than guessing one value for all (rev-vdW-DF2 was 30% off, mostly too low, and misses). Without Au and Ag r²SCAN+rVV10's error is 32%, which would miss. The 31 on bare oxides and graphite were 18% off, which passes (rev-vdW-DF2 was 29% off, and misses). The 20 prefactors of desorption were 1.5 decades off, mostly too high, which only just passes, but is no better than guessing one value for all. The 16 free-energy barriers to a first reaction on metals were 26% off, mostly too low, which misses (rev-vdW-DF2 was 26% off, mostly too low, and misses). The 14 free-energy barriers to a layer's decomposition on metals were 51% off, mostly too high, which misses, and is no better than guessing one value for all (rev-vdW-DF2 was 50% off, and misses). The worst was four times too high, in a perfect layer that left its fragments no free site, and 3 more layers gave no value. The 10 chances that a precursor reacts at a collision were 4.2 decades off, too high in 8, which misses, and is no better than guessing one value for all (rev-vdW-DF2 was 4.0 decades off, too high in 8, and misses). About half of those references are our estimates from the dose that saturates a face, whereas the calculation is for its best site. The 12 chances that H₂ or CH₄ reacts at a collision with a metal were 1.6 decades off, too high in 12, which passes (rev-vdW-DF2 was 1.0 decades off, too high in 10, and passes). The 43 full layers' densities were 27% off, which misses. On metals the outcome was right for 42 of 43 molecules that react on heating, and 18 of 27 that leave whole, which misses. Another 5 of its slowest cases hadn't ended. No rate was checked for a precursor of Mo, Ru or Hf, on a native oxide, or for any precursor on a layer. These are calculated steps on ideal slabs, and no forecast of whether or where a film grows, even where the methods agree. A rule that we built on such steps called 22 of 50 published cases of selective deposition rightly (44%), where always saying “no selectivity” gets 25."], "members": [{"member": "amorphous Al₂O₃ with 7.2 OH per nm²", "note": "O–H* + SiPh(OMe)₃ → O–SiPh(OMe)₂* + MeOH. Its saddle is DFT's version of a proposed path's top, and wasn't joined to the reactants and the product, so a higher one may lie on the way. Another reaction is quicker, but mostly turns back (SiPh(OMe)₃ → SiPh(OMe)₂* + OMe*, with one of the face's OH pulled off it and onto the Si, so that the unit has no bond to the face). Its cell is the wider one.", "r²SCAN+rVV10": 1.14, "rev-vdW-DF2": 1.14, "optB88-vdW": 1.22, "HSE06-D3(BJ)": 1.18, "ωB97M-V": 1.19}, {"member": "amorphous SiO₂ with 4.1 OH per nm²", "note": "O–H* + SiPh(OMe)₃ → O–SiPh(OMe)₂* + MeOH.", "r²SCAN+rVV10": 1.35, "rev-vdW-DF2": 1.34, "optB88-vdW": 1.36, "HSE06-D3(BJ)": 1.48, "ωB97M-V": 1.41}, {"member": "amorphous Si₃N₄ with 4.3 NH₂ and 4.3 NH per nm²", "note": "N–H* + SiPh(OMe)₃ → N–SiPh(OMe)₂* + MeOH.", "r²SCAN+rVV10": 1.32, "rev-vdW-DF2": 1.3, "optB88-vdW": 1.38, "HSE06-D3(BJ)": 1.33, "ωB97M-V": 1.45}, {"member": "bare Cu(111)", "note": "SiPh(OMe)₃ → C₉H₁₃O₃Si* + H*, by C–H scission. Another reaction is quicker, but mostly turns back (SiPh(OMe)₃ → SiPh(OMe)₂* + OMe*). Its cell is the wider one.", "r²SCAN+rVV10": 1.57, "rev-vdW-DF2": 1.4, "optB88-vdW": 1.33}, {"member": "bare Mo(110)", "note": "SiPh(OMe)₃ → SiPh(OMe)₂* + OMe*. The bound molecule comes within 2.8 Å of its periodic image, so its energy includes that contact.", "r²SCAN+rVV10": 0.51, "rev-vdW-DF2": 0.44, "optB88-vdW": 0.51}, {"member": "bare TiN(100)", "note": "SiPh(OMe)₃ → SiPh(OMe)₂* + OMe*. The bound molecule comes within 2.6 Å of its periodic image, so its energy includes that contact.", "r²SCAN+rVV10": 1.25, "rev-vdW-DF2": 1.15, "optB88-vdW": 1.1}, {"member": "bare W(110)", "note": "SiPh(OMe)₃ → C₉H₁₃O₃Si* + H*, by C–H scission. The bound molecule comes within 2.8 Å of its periodic image, so its energy includes that contact.", "r²SCAN+rVV10": 0.94, "rev-vdW-DF2": 0.87, "optB88-vdW": 0.91}, {"member": "methylated amorphous SiO₂ (a model of SiOCH), with 2.8 Si–CH₃ and 1.4 OH per nm²", "note": "O–H* + SiPh(OMe)₃ → O–SiPh(OMe)₂* + MeOH.", "r²SCAN+rVV10": 1.29, "rev-vdW-DF2": 1.28, "optB88-vdW": 1.38, "HSE06-D3(BJ)": 1.46, "ωB97M-V": 1.38}]}, {"quantity": "the fastest reaction's effective free-energy barrier G at 250 °C and 10 Pa, in eV, such that its rate for a site is (kT/h) exp(−G/kT)"}]}